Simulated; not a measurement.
{"formula": "C16H16CdO10S", "space_group": "C2", "property": "Seebeck coefficient against doping and temperature", "of": {"carriers": "electrons"}, "method": {"name": "Boltzmann equation at a constant relaxation time, on r²SCAN's bands with spin–orbit coupling and without rVV10", "program": "The DFT code and BoltzTraP2 26.3.1", "known_error": "In our only tests with gaps over 1 eV in r²SCAN, on three oxides and TiCoSb, whose gaps reach 2.2 eV, it fell short of all 14 measured coefficients, typically by a third. Our checks add no k-points between the lines that a note describes, so a value can occasionally be off by several times what they show, above all where many bands cross near an edge, as in a supercell."}, "notes": ["Each mass is that of one parabolic band with as many electrons and the same conductivity or Seebeck coefficient.", "The values without an axis are for grains of all orientations side by side. In so low a symmetry the axes are the conductivity's principal ones, which are found anew at each doping and temperature.", "While one sign of carrier conducts, the coefficient depends on how the relaxation time changes with energy, and not on its length. The second set of values has scattering in proportion to the density of states, which in doped crystals missed measurements by more, nearly always falling short, and sometimes had the wrong sign.", "The highest power factor is sought among the dopings of 10¹⁷ to 10²¹ per cm³ that give the coefficient the carriers' own sign, and leave the Fermi level within 0.5 eV of the gap.", "Doping only moves the Fermi level in the static crystal's bands, which is crude at 10²¹ per cm³. Phonon drag and polarons are left out, and whether the crystal can be so doped or so heated isn't calculated.", "The remaining notes are on the crystal's structure and ground state.", "The gap in r²SCAN+rVV10 is typically 20 to 30% too narrow, by our tests."], "caution": "Some of these results are doubtful; see the notes after them.", "values": {"net_doping_per_cm3": [1e+18, 1e+19, 1e+20, 1e+21], "seebeck_coefficient_microvolt_per_K": {"300 K": [-730, -532, -332, -122], "600 K": [-741, -542, -342, -129], "900 K": [-749, -550, -351, -141]}, "seebeck_coefficient_with_scattering_by_density_of_states_microvolt_per_K": {"300 K": [-745, -547, -347, -138], "600 K": [-753, -554, -355, -142], "900 K": [-761, -562, -363, -154]}, "seebeck_coefficient_by_axis_microvolt_per_K": {"best conducting": {"300 K": [-720, -522, -322, -108], "600 K": [-733, -534, -334, -121], "900 K": [-745, -546, -347, -138]}, "second": {"300 K": [-742, -543, -344, -134], "600 K": [-745, -547, -347, -132], "900 K": [-749, -550, -350, -138]}, "third": {"300 K": [-752, -554, -355, -148], "600 K": [-757, -559, -359, -146], "900 K": [-760, -561, -362, -151]}}, "conductivity_over_relaxation_time_1e18_per_ohm_m_s": {"300 K": [0.0022, 0.022, 0.22, 1.9], "600 K": [0.0015, 0.015, 0.15, 1.3], "900 K": [0.0011, 0.011, 0.11, 0.95]}, "conductivity_over_relaxation_time_by_axis_1e18_per_ohm_m_s": {"best conducting": {"300 K": [0.0039, 0.039, 0.39, 3.3], "600 K": [0.0025, 0.025, 0.25, 2.1], "900 K": [0.0018, 0.018, 0.18, 1.5]}, "second": {"300 K": [0.0016, 0.016, 0.16, 1.5], "600 K": [0.0012, 0.012, 0.12, 1.1], "900 K": [0.0009, 0.0089, 0.088, 0.76]}, "third": {"300 K": [0.001, 0.01, 0.1, 1.0], "600 K": [0.00085, 0.0085, 0.085, 0.78], "900 K": [0.00067, 0.0067, 0.066, 0.59]}}, "fermi_level_above_the_conduction_band_bottom_eV": {"300 K": [-0.18, -0.12, -0.06, 0.02], "600 K": [-0.39, -0.27, -0.15, -0.01], "900 K": [-0.6, -0.42, -0.24, -0.05]}, "conductivity_mass_in_electron_masses": {"300 K": [13, 13, 13, 15], "600 K": [19, 19, 19, 22], "900 K": [25, 25, 26, 30]}, "seebeck_mass_in_electron_masses": {"300 K": [6.3, 6.3, 6.1, 4.6], "600 K": [3.4, 3.4, 3.3, 2.5], "900 K": [2.4, 2.4, 2.4, 1.9]}, "highest_power_factor_over_relaxation_time_1e10_W_per_m_K2_s": {"300 K": 3.7, "600 K": 2.8, "900 K": 2.2}, "doping_at_that_power_factor_per_cm3": {"300 K": 5e+20, "600 K": 5e+20, "900 K": 5e+20}, "seebeck_coefficient_at_that_power_factor_microvolt_per_K": {"300 K": -196, "600 K": -201, "900 K": -203}, "gap_of_these_bands_eV": 3.83}, "structure": {"cell": {"a": 11.916, "b": 5.271, "c": 14.355, "beta": 111.28}, "sites": [["Cd", "2a", 0, -0.0322, 0], ["H", "4c", 0.0182, 0.5575, 0.8891], ["H", "4c", 0.0594, 0.593, 0.3642], ["H", "4c", 0.0604, 0.2828, 0.7586], ["H", "4c", 0.1528, 0.6731, 0.9273], ["H", "4c", 0.1275, 0.9809, 0.3099], ["H", "4c", 0.1662, 0.922, 0.7832], ["H", "4c", 0.2121, 0.106, 0.8942], ["H", "4c", 0.25, 0.791, 0.5644], ["C", "4c", 0.0355, 0.5706, 0.6484], ["C", "4c", 0.0887, 0.7137, 0.5942], ["C", "4c", 0.1034, 0.3941, 0.7177], ["C", "4c", 0.1676, 0.3091, 0.1079], ["C", "4c", 0.2101, 0.6825, 0.6085], ["C", "4c", 0.2248, 0.3619, 0.7315], ["C", "4c", 0.2218, 1.0086, 0.322], ["C", "4c", 0.2437, 0.0139, 0.8398], ["O", "4c", 0.0655, 0.2975, 0.1151], ["O", "4c", 0.0666, 0.7128, 0.9105], ["O", "4c", 0.0809, 0.0595, 0.4639], ["O", "4c", 0.2003, 0.1497, 0.057], ["O", "4c", 0.2013, 0.6906, 0.2043], ["S", "2b", 0, 0.922, 0.5]], "relaxed_in": "r²SCAN+rVV10", "starting_structure": "a measured one from the Crystallography Open Database"}, "ground_state": {"method": "r²SCAN+rVV10", "program": "dft", "energy_above_hull_meV_per_atom": 216, "magnetic_order": "none"}, "notes_on_the_results": {"notes": ["The electrons are so heavy that they may hop rather than move in bands, which the calculation assumes.", "The bands have a gap of 3.83 eV, against a gap of 3.83 eV without spin–orbit coupling.", "The sums count the calculated bands' states within 1.2 eV of the band edges, with BoltzTraP2's limit on the Fermi function's argument (fd._FD_XMAX) set to 60. For the second set, our script finds the mean squared velocity at each energy in bins of 0.005 meV, on up to eight randomly shifted k-meshes.", "BoltzTraP2 interpolated the bands from 271 k-points that symmetry leaves distinct, and misses further points near the edges by about 1 meV. The crystal's lattice planes lie up to 13.4 Å apart, so each k-point near a band edge was put on a line of 16 across the zone, at right angles to those planes. As a check, the sums were repeated with lines of half as many, and with a Fourier series that is smoother from one line to the next, each time with other random shifts. That changes the given tables of Seebeck coefficients and conductivities by 1% or less, with a coefficient's size taken as at least 86 μV/K and at most 500.", "The remaining notes are on the crystal's structure and ground state.", "Its volume ends 5% smaller than in the measured structure from which it began. The calculation leaves out thermal and zero-point expansion."]}, "run_times": {"this_property": ["r²SCAN single point, 2 runs (44 atoms): 10 s (30 k-points) and 33 s (120 k-points) on 16 vCPUs (AMD EPYC).", "r²SCAN single point with band energies, 3 runs (44 atoms, 30 k-points): from 17 s (bands at 28 k-points) to 31 s (bands at 65 k-points) on 16 vCPUs (AMD EPYC), summing to 71 s.", "r²SCAN+SOC single point with band energies, 2 runs (44 atoms, 30 k-points): 63 s (bands at 40 k-points) and 65 s (bands at 24 k-points) on 16 vCPUs (Intel Xeon).", "r²SCAN+SOC single point with band energies, 2 runs (44 atoms, 30 k-points): 2.1 min (bands at 119 k-points) and 5.2 min (bands at 118 k-points) on 16 vCPUs (Intel Xeon).", "BoltzTraP2, band interpolation and Boltzmann transport, 3 runs (44 atoms, 22 bands): from 18 s (139 irreducible k-points) to 28 s (271 irreducible k-points) on 4 vCPUs (AMD EPYC), summing to 72 s.", "Together these used 3.1 vCPU-hours."]}}